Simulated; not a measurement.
{"formula": "Ba2AcNpO6", "space_group": "P2_1/c", "property": "electric field gradients and quadrupole couplings", "method": {"name": "r²SCAN+U (U = 1 eV on Np)", "program": "dft", "known_error": "In our tests on 74 crystals, none a known magnet or with a U, 83 quadrupole couplings lay typically 10% from the measured ones, but small ones can be far off, and in four salts with nearly degenerate d orbitals Fe's Mössbauer splittings were mostly 1.6 to 3 times too large."}, "notes": ["The gradients are for atoms at rest. Vzz is the tensor's principal value of largest size. A coupling is the size of eQVzz/h, for the isotope's tabulated quadrupole moment Q (Stone, IAEA, INDC(NDS)-0833, 2021). A site's number counts its element's sites in the structure's order.", "Spin–orbit coupling is left out, which can move the gradients at and beside Np. In our tests it moved some heavy elements' by next to nothing, and Bi's in Bi₂Se₃ by over half.", "We haven't compared a gradient at Ac with measurement, so the known error doesn't cover it.", "The gradients are those of the magnetic state, whose order, uneven filling of the orbitals or slight distortion can give a site a gradient or an asymmetry that the structure's symmetry forbids. Where it makes a site's atoms differ, the largest is given. An NQR line leaves out the hyperfine field of that order, which would split it.", "The remaining notes are on the crystal's structure and ground state.", "The ground state's moments on neptunium are the spins alone, without the orbital moments that spin–orbit coupling brings. The real moments on neptunium, and their order, may be quite different, or they may vanish.", "With spin–orbit coupling a gap in r²SCAN+U is usually too narrow, so it needn't be nearer the real one than the gap without.", "r²SCAN+U can choose the wrong magnetic order, or give one to a crystal that really has none."], "caution": "Some of these results are doubtful; see the notes after them.", "values": {"sites": {"Ba": {"Vzz_1e21_V_per_m2": -9.35, "asymmetry": 0.06, "isotope": "137Ba", "quadrupole_coupling_size_MHz": 53.4, "highest_NQR_line_MHz": 26.7}, "Ac": {"Vzz_1e21_V_per_m2": 10.6, "asymmetry": 0.44}, "Np": {"Vzz_1e21_V_per_m2": null}, "O1": {"Vzz_1e21_V_per_m2": -0.44, "asymmetry": 0.96, "Vzz_axis": "at 59° to its shortest bond (to Np)", "isotope": "17O", "quadrupole_coupling_size_MHz": 0.274, "highest_NQR_line_MHz": 0.073}, "O2": {"Vzz_1e21_V_per_m2": -1.36, "asymmetry": 0.65, "Vzz_axis": "at 69° to its shortest bond (to Np)", "isotope": "17O", "quadrupole_coupling_size_MHz": 0.843, "highest_NQR_line_MHz": 0.236}, "O3": {"Vzz_1e21_V_per_m2": -1.23, "asymmetry": 0.17, "Vzz_axis": "at 57° to its shortest bond (to Np)", "isotope": "17O", "quadrupole_coupling_size_MHz": 0.763, "highest_NQR_line_MHz": 0.228}}}, "structure": {"cell": {"a": 6.328, "b": 6.379, "c": 10.93, "beta": 124.83}, "sites": [["Ba", "4e", 0.2569, 0.0344, 0.7494], ["Ac", "2a", 0, 0, 0], ["Np", "2d", 0.5, 0, 0.5], ["O", "4e", 0.1735, 0.0347, 0.2685], ["O", "4e", 0.2718, 0.6888, 0.0444], ["O", "4e", 0.3642, 0.227, 0.0539]], "relaxed_in": "r²SCAN+U (U = 1 eV on Np)", "starting_structure": "a calculated one from the Alexandria database"}, "ground_state": {"method": "r²SCAN+U", "program": "dft", "energy_above_hull_meV_per_atom": 7, "magnetic_order": "antiferromagnetic"}, "notes_on_the_results": {"notes": ["In 10²¹ V/m², Vzz comes out as −6.89 (asymmetry 0.36) at Np. That isn't given as a value, since the f shell may be partly filled, and this calculation can't be relied on for which of its orbitals are filled.", "By Löwdin's projections, O1's p orbital along the axis of Vzz holds 1.62 electrons, and the two across it 1.62 each on average; O2's p orbital along the axis of Vzz holds 1.64 electrons, and the two across it 1.60 each on average; O3's p orbital along the axis of Vzz holds 1.63 electrons, and the two across it 1.61 each on average. These counts move charge from anions to cations, so they compare only between sites with like neighbours, and to about 0.03 electron. In our tests an imbalance of under 0.2 electron followed the gradient poorly.", "Where the asymmetry is near 1, Vzz's sign and axis say little.", "The remaining notes are on the crystal's structure and ground state.", "The electrons with a U may settle in several states, and this is the lowest that a search found in this cell.", "The ground state's band edges weren't searched for again with spin–orbit coupling, so its gap with that may be too wide."]}, "run_times": {"this_property": ["r²SCAN+U single point with electric field gradients (40 atoms, 54 k-points, spin-polarised): 56 s on 16 vCPUs (AMD EPYC).", "r²SCAN+U single point (40 atoms, 54 k-points, spin-polarised): 3.5 min on 16 vCPUs (Intel Xeon).", "Together these used 71 vCPU-minutes."]}}